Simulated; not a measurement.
{"formula": "CaAu2SnSe4", "space_group": "I222", "property": "second-order optical susceptibility", "method": {"name": "r²SCAN perturbation theory to third order, for the electrons at low frequency with the ions held, on the structure from r²SCAN+rVV10", "program": "The DFT code, with our own scripts for the figures over directions", "known_error": "In our tests on CdTe, ZnGeP₂, GaAs and ZnO, whose gaps in r²SCAN are under 1.5 eV, the largest entries were 1.2, 1.2, 1.35 and 3.2 times those measured with infrared light (ZnO's by Zu et al., arXiv:2304.14532), and a smaller entry was far rougher."}, "notes": ["The response has local fields but no excitons, and keeps r²SCAN's own gap, which is about 1.4 eV on its k-mesh, though a mesh can miss the band edges.", "d is half of χ⁽²⁾, in Voigt's notation with x, y and z along a, b and c. Symmetry, and Kleinman's at low frequency, gives the entries that aren't listed, and all change sign in the inverted crystal.", "A powder's d is Kurtz and Perry's root mean square over orientations, which ignores phase matching. The largest d is a size, without its sign.", "The values leave out spin–orbit coupling.", "The remaining notes are on the crystal's structure and ground state.", "The gap in r²SCAN+rVV10 is typically 20 to 30% too narrow, by our tests."], "caution": "The crystal's structure or ground state is in some doubt; see the notes after the results.", "values": {"powder_d_pm_per_V": 12.7, "largest_d_with_pump_and_harmonic_polarised_alike_pm_per_V": 17.4, "light_polarised_for_that_d": "at θ = 55° from z and φ = 45° from x", "d_pm_per_V": {"d14": 15.0}, "refractive_indices_for_light_polarised": {"along a": 2.904, "along b": 2.466, "along c": 2.669}, "miller_ratio_pm_per_V": 0.053}, "structure": {"cell": {"a": 6.697, "b": 7.294, "c": 8.876}, "sites": [["Ca", "2a", 0, 0, 0], ["Au", "4h", 0.5, 0.2853, 0], ["Sn", "2d", 0, 0.5, 0], ["Se", "8k", 0.2111, 0.288, 0.8337]], "relaxed_in": "r²SCAN+rVV10", "starting_structure": "a calculated one from the Alexandria database"}, "ground_state": {"method": "r²SCAN+rVV10", "program": "dft", "energy_above_hull_meV_per_atom": 93, "magnetic_order": "none"}, "notes_on_the_results": {"notes": ["Miller's ratio is the powder's d over the cube of the mean linear susceptibility. The run bounds its own numerical error at 0.02 pm/V in an entry of d.", "The remaining notes are on the crystal's structure and ground state.", "In a separate calculation of its elastic constants at 0 K, a strain lowered the structure's energy, so it came out mechanically unstable. These values are for it undistorted."]}, "run_times": {"this_property": ["r²SCAN DFPT Raman tensors and χ⁽²⁾ with their ground state (8 atoms, 4×4×4 k-mesh, 5×5×5 k-mesh for the density and further k-points of its own for the field's response): 4.2 min on 16 vCPUs (Intel Xeon)."]}}